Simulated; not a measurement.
{"formula": "YCu2Al", "space_group": "R-3m", "property": "electric field gradients and quadrupole couplings", "method": {"name": "r²SCAN", "program": "dft", "known_error": "In our tests on 74 crystals, 83 quadrupole couplings of various elements lay typically 10% from the measured ones, and within 25% four times in five, though small ones can be far off."}, "notes": ["The gradients are for atoms at rest. Vzz is the tensor's principal value of largest size. A coupling is the size of eQVzz/h, for the isotope's tabulated quadrupole moment Q (Stone, IAEA, INDC(NDS)-0833, 2021)."], "caution": "Some of these results are doubtful; see the notes after them.", "structure": {"cell": {"a": 4.264, "c": 13.31}, "sites": [["Y", "3a", 0, 0, 0], ["Cu", "6c", 0, 0, 0.2081], ["Al", "3b", 0, 0, 0.5]], "relaxed_in": "r²SCAN", "starting_structure": "a calculated one from the Alexandria database"}, "values": {"sites": {"Y": {"Vzz_1e21_V_per_m2": -1.97, "asymmetry": 0.0}, "Cu": {"Vzz_1e21_V_per_m2": 5.73, "asymmetry": 0.0, "Vzz_axis": "along c (towards a neighbouring Y)", "isotope": "63Cu", "quadrupole_coupling_size_MHz": 30.5, "highest_NQR_line_MHz": 15.2}, "Al": {"Vzz_1e21_V_per_m2": 2.5, "asymmetry": 0.0, "isotope": "27Al", "quadrupole_coupling_size_MHz": 8.88, "highest_NQR_line_MHz": 2.66}}}, "ground_state": {"method": "r²SCAN", "program": "dft", "energy_above_hull_meV_per_atom": 34, "magnetic_order": "none"}, "notes_on_the_results": {"notes": ["By Löwdin's projections, Cu's d orbitals hold 9.72 electrons, and dxy + dx²−y² − (dxz + dyz)/2 − dz² is −0.01, with z along the axis of Vzz. These counts move charge from anions to cations, so they compare only between sites with like neighbours, and to about 0.03 electron. A positive imbalance makes Vzz more positive, but uneven p orbitals, which aren't counted, often outweigh it.", "At Y and Al, a coarser mesh of k-points may change the gradient by up to a quarter, or by 0.04 × 10²¹ V/m² where it is small.", "The remaining notes are on the crystal's structure and ground state.", "Another structure of this formula, one from Alexandria in space group P6_3/mmc, lies 17 meV per atom below the crystal."]}, "run_times": {"this_property": ["r²SCAN single point with electric field gradients, 2 runs (4 atoms): 12 s (6,400 k-points) and 27 s (15,680 k-points) on 16 vCPUs (Intel Xeon).", "r²SCAN single point (4 atoms, 3,125 k-points): 31 s on 4 vCPUs (Intel Xeon).", "Together these used 12 vCPU-minutes."]}}